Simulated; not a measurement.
{"formula": "Mn2Fe3Cr(PO4)6", "space_group": "P1", "property": "Bader charges", "method": {"name": "r²SCAN+U (U = 1.7 eV on Mn, 2.5 eV on Fe and 1 eV on Cr), with Bader's analysis of the density", "program": "our DFT code", "known_error": "In our tests on over 100 crystals, our DFT code's and VASP's mean charges of an element differed by 0.01 e in the median, and by about 0.3 e at most, in perchlorates, where our DFT code's match a calculation with all the electrons."}, "notes": ["Sites are numbered by element in the order of the structure's list, and are given only where an element's atoms differ by 0.05 e or more.", "A Bader charge is not an oxidation state: in a salt it's usually smaller, and in an alloy it also counts how the atoms share the space.", "Our own script averages the atoms' charges, and gives any maximum of the density on a bond between two like atoms of a non-metal or metalloid to those atoms.", "The remaining notes are on the crystal's structure and ground state.", "In our tests on oxides, the gap in r²SCAN with a U missed measured ones by 0.5 eV on average, and was about as often too wide as too narrow.", "r²SCAN+U can choose the wrong magnetic order, or give one to a crystal that really has none.", "With a U, an order of the d orbitals can distort a crystal far more than it really does."], "caution": "The crystal's structure or ground state is in some doubt; see the notes after the results.", "values": {"mean_charges_e": {"Mn": 1.79, "Fe": 2.06, "Cr": 2.18, "P": 3.9, "O": -1.47}, "charges_of_unlike_sites_e": {"Mn1": 1.92, "Mn2": 1.67, "O1": -1.45, "O2": -1.51, "O3": -1.5, "O4": -1.48, "O5": -1.52, "O6": -1.44, "O7": -1.5, "O8": -1.48, "O9": -1.45, "O10": -1.52, "O11": -1.46, "O12": -1.5, "O13": -1.43, "O14": -1.51, "O15": -1.48, "O16": -1.38, "O17": -1.44, "O18": -1.47, "O19": -1.49, "O20": -1.42, "O21": -1.5, "O22": -1.45, "O23": -1.48, "O24": -1.48}, "mean_basin_volumes_Å3": {"Mn": 10.2, "Fe": 7.5, "Cr": 6.8, "P": 2.8, "O": 15.1}}, "structure": {"cell": {"a": 8.367, "b": 8.392, "c": 8.523, "alpha": 118.92, "beta": 91.07, "gamma": 118.9}, "sites": [["Mn", "1a", 0, 0, 0], ["Mn", "1a", 0.4975, 0.0009, 0.5029], ["Fe", "1a", 0.1425, 0.6996, 0.8456], ["Fe", "1a", 0.3588, 0.2891, 0.6463], ["Fe", "1a", 0.8568, 0.2949, 0.1476], ["Cr", "1a", 0.6413, 0.7126, 0.3562], ["P", "1a", 0.0378, 0.793, 0.2462], ["P", "1a", 0.2526, 0.5029, 0.4549], ["P", "1a", 0.451, 0.2103, 0.9645], ["P", "1a", 0.5518, 0.7856, 0.0385], ["P", "1a", 0.7506, 0.4963, 0.5399], ["P", "1a", 0.9568, 0.1944, 0.7451], ["O", "1a", 0.0407, 0.8309, 0.0831], ["O", "1a", 0.0907, 0.3219, 0.2617], ["O", "1a", 0.1127, 0.1681, 0.6789], ["O", "1a", 0.1947, 0.6306, 0.612], ["O", "1a", 0.2359, 0.9652, 0.4023], ["O", "1a", 0.2467, 0.0353, 0.9499], ["O", "1a", 0.3239, 0.3928, 0.5028], ["O", "1a", 0.3901, 0.8101, 0.9998], ["O", "1a", 0.4144, 0.6793, 0.4308], ["O", "1a", 0.4382, 0.1702, 0.7672], ["O", "1a", 0.4944, 0.4325, 0.1214], ["O", "1a", 0.5157, 0.5683, 0.8877], ["O", "1a", 0.5733, 0.8282, 0.24], ["O", "1a", 0.5899, 0.3153, 0.5554], ["O", "1a", 0.6018, 0.1742, 0.0089], ["O", "1a", 0.6816, 0.6149, 0.4954], ["O", "1a", 0.7534, 0.9655, 0.0558], ["O", "1a", 0.7553, 0.0157, 0.5886], ["O", "1a", 0.8215, 0.3866, 0.3881], ["O", "1a", 0.8788, 0.8141, 0.3185], ["O", "1a", 0.9104, 0.6808, 0.7344], ["O", "1a", 0.9482, 0.1622, 0.9124], ["O", "1a", 0.9923, 0.415, 0.8073], ["O", "1a", 0.9969, 0.5676, 0.1686]], "relaxed_in": "r²SCAN+U (U = 1.7 eV on Mn, 2.5 eV on Fe and 1 eV on Cr)", "starting_structure": "a calculated one from the Materials Project"}, "ground_state": {"method": "r²SCAN+U", "program": "our DFT code", "energy_above_hull_meV_per_atom": 49, "magnetic_order": "ferrimagnetic", "kind_of_order_is_decided_in_this_method": false}, "notes_on_the_results": {"notes": ["The remaining notes are on the crystal's structure and ground state.", "The crystal's relaxation began in space group R3 with 36 atoms in the primitive cell, and didn't keep that symmetry.", "The magnetic order is undecided, since the lowest states are too close to rank with confidence."]}, "run_times": {"this_property": ["Our DFT code, r²SCAN+U single point with Bader charges (36 atoms, 120 k-points, spin-polarised): 5.0 min on 16 vCPUs (Intel Xeon)."]}}